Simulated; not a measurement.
{"formula": "Na2LiInSb2", "space_group": "Ibam", "property": "effective masses", "method": {"name": "r²SCAN+rVV10 without spin–orbit coupling or phonons, as the bare bands' conductivity masses, averaged over each edge's carriers at 300 K", "program": "The DFT code and BoltzTraP2 26.3.1", "known_error": "In our tests against HSE06 with spin–orbit coupling, r²SCAN's mean masses were 8% off for the electrons of 12 semiconductors and 13% off for the holes of nine, which were mostly too light."}, "notes": ["A carrier's mass is the harmonic mean over directions.", "The distance to the next band is the least at one k-point, among the states within 0.1 eV of the edge.", "Spin–orbit coupling on its heavy atoms can change the masses markedly.", "Coordinates of k are in the reciprocal axes of the conventional cell.", "The remaining notes are on the crystal's structure and ground state.", "With spin–orbit coupling a gap in r²SCAN+rVV10 is usually too narrow, so it needn't be nearer the real one than the gap without."], "caution": "The crystal's structure or ground state is in some doubt; see the notes after the results.", "structure": {"cell": {"a": 6.256, "b": 15.087, "c": 6.82}, "sites": [["Na", "8j", 0.2511, 0.3249, 0], ["Li", "4a", 0, 0, 0.25], ["In", "4b", 0.5, 0, 0.25], ["Sb", "8j", 0.2494, 0.1147, 0]], "relaxed_in": "r²SCAN+rVV10", "starting_structure": "a calculated one from the Alexandria database"}, "values": {"electron_mass_mₑ": 0.4, "electron_masses_by_direction_mₑ": {"along a": 0.33, "along b": 0.39, "along c": 0.53}, "electron_density_of_states_mass_mₑ": 0.39, "effective_density_of_conduction_states_at_300_K_per_cm3": 6.2e+18, "conduction_bottom_at": "zone-boundary point k = (0, 1, 0)", "distance_to_the_next_conduction_band_eV": 1.13, "hole_mass_mₑ": 0.45, "hole_masses_by_direction_mₑ": {"along c": 0.31, "along a": 0.38, "along b": 1.2}, "hole_density_of_states_mass_mₑ": 0.89, "effective_density_of_valence_states_at_300_K_per_cm3": 2.1e+19, "valence_top_at": "Γ", "distance_to_the_next_valence_band_eV": 0.02}, "ground_state": {"method": "r²SCAN+rVV10", "program": "dft", "energy_above_hull_meV_per_atom": 0, "magnetic_order": "none"}, "notes_on_the_results": {"notes": ["The remaining notes are on the crystal's structure and ground state.", "In r²SCAN+rVV10, a gap as narrow as this crystal's is often half the real one, or less."]}, "run_times": {"this_property": ["r²SCAN+rVV10 single point with band energies, 6 runs (12 atoms, 75 k-points): from 6 s (bands at 34 k-points) to 24 s (bands at 320 k-points) on 16 vCPUs (Intel Xeon), summing to 98 s.", "BoltzTraP2, band interpolation and Boltzmann transport (12 atoms, 4 bands, 695 irreducible k-points): 12 s on 4 vCPUs (AMD EPYC).", "Together these used 27 vCPU-minutes."]}}